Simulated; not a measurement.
{"formula": "MgMn4Sn6", "space_group": "I-42m", "property": "Mössbauer parameters", "of": {"nucleus": "119Sn"}, "method": {"name": "r²SCAN", "program": "dft", "known_error": "In our tests its isomer shifts missed 27 measured ones by 0.12 mm/s on average, and its splittings were typically a quarter off, and too large for tin(II)."}, "notes": ["The parameters are for atoms at rest. Velocities are for the γ ray of 23.87 keV. The splitting has the sign of eQVzz, for the excited level's tabulated quadrupole moment Q of −132 mb (Stone, IAEA, INDC(NDS)-0833, 2021). A site's number counts its element's sites in the structure's order.", "The hyperfine field rests on the calculated magnetic order, leaves out its orbital and dipolar parts, and isn't given as a value. At Sb in Pd₂MnSb it was 15% too large (Phys. Rev. C 13, OSTI 7362589).", "The isomer shift is against CaSnO₃ or SnO₂, from the density at the nucleus by a straight line that is fitted to the measured shifts of 27 sites. How well it ranks similar crystals hasn't been tested.", "Spin–orbit coupling is left out, which can move the gradients at and beside Sn. In our tests it moved some heavy elements' by next to nothing, and Bi's in Bi₂Se₃ by over half.", "The gradients are those of the magnetic state, whose order, uneven filling of the orbitals or slight distortion can give a site a gradient or an asymmetry that the structure's symmetry forbids.", "Where the asymmetry is near 1, the signs and Vzz's axis say little.", "A range runs over a site's atoms, which the magnetic state makes differ.", "The remaining notes are on the crystal's structure and ground state.", "r²SCAN puts grey tin, the reference for Sn, about 0.1 eV per atom too far below white tin, the metal (against the real difference in Mehl et al., arXiv:2010.07168). So a metal's formation energy can be about 0.1 eV too high for each Sn atom, as our fit to measured intermetallics also finds, with a wide scatter. That changes its energy above the hull only where elemental Sn is a competing phase.", "r²SCAN can give a metal moments that are too large, or that the real one lacks, and can choose the wrong order.", "r²SCAN's large moments on Mn made several metals' volumes over 5% too large in our tests."], "caution": "The crystal's structure or ground state is in some doubt; see the notes after the results.", "values": {"sites": {"Sn1": {"isomer_shift_mm_per_s": 2.12, "quadrupole_splitting_mm_per_s": 2.2, "Vzz_1e21_V_per_m2": 23.2, "asymmetry": 0.97, "contact_hyperfine_field_T": null}, "Sn2": {"isomer_shift_mm_per_s": {"from": 2.26, "to": 2.33}, "quadrupole_splitting_mm_per_s": {"from": 1.93, "to": 2.26}, "Vzz_1e21_V_per_m2": {"from": -27.3, "to": -23.3}, "asymmetry": 0.01, "Vzz_axis": "towards a neighbouring Mn", "contact_hyperfine_field_T": null}}, "mean_isomer_shift_mm_per_s": 2.23}, "structure": {"cell": {"a": 6.854, "c": 9.998}, "sites": [["Mg", "2a", 0, 0, 0], ["Mn", "8i", 0.1577, 0.1577, 0.4295], ["Sn", "4c", 0, 0.5, 0], ["Sn", "8i", 0.1743, 0.1743, 0.725]], "relaxed_in": "r²SCAN", "starting_structure": "a calculated one from the Open Quantum Materials Database"}, "ground_state": {"method": "r²SCAN", "program": "dft", "energy_above_hull_meV_per_atom": 146, "magnetic_order": "antiferromagnetic"}, "notes_on_the_results": {"notes": ["At Sn1 the asymmetry is so near 1 that the quadrupole splitting and Vzz have no sign.", "At Sn1 the calculation gives a contact hyperfine field of zero.", "At Sn2 the calculation gives a contact hyperfine field of size 7.2 to 26.1 T.", "By Löwdin's projections, Sn1's valence shell holds 1.57 s and 2.92 p electrons, of which the p orbital along the axis of Vzz holds 1.09 electrons, and the two across it 0.92 each on average; Sn2's valence shell holds 1.63 s and 2.78 p electrons, of which the p orbital along the axis of Vzz holds 1.12 electrons, and the two across it 0.83 each on average. These counts move charge from anions to cations, so they compare only between sites with like neighbours, and to about 0.03 electron. In our tests such counts followed large changes of a gradient, but not always those of about 10%. In a few test crystals an s electron was worth about +3.6 mm/s of shift, and a p electron −0.4.", "The remaining notes are on the crystal's structure and ground state.", "In its magnetic order, a distortion strains the crystal by up to 0.8% and shifts atoms by up to 0.03 Å, which is averaged out in the structure that is given."]}, "run_times": {"this_property": ["r²SCAN single point with electric field gradients, 2 runs (22 atoms, spin-polarised): 1.7 min (192 k-points) and 4.3 min (392 k-points) on 16 vCPUs (AMD EPYC).", "r²SCAN single point (22 atoms, 192 k-points, spin-polarised): 3.0 min on 16 vCPUs (AMD EPYC).", "Together these used 2.4 vCPU-hours."]}}